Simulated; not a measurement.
{"formula": "BaSbO2Cl", "space_group": "Cmcm", "property": "refractive index and optical absorption", "method": {"name": "r²SCAN by independent particles, moved to HSE06's gap, without excitons, local fields, phonons or spin–orbit coupling", "program": "dft", "known_error": "In our tests on 54 crystals with direct gaps over 1.2 eV, it missed the refractive index measured below the gap by 3% on average, while Abbe numbers were about a quarter too high, and absorption near the edge was often only half the measured."}, "notes": ["If p, d or f levels of Sb form a band edge, spin–orbit coupling mixes them, which can brighten a weak or forbidden transition, though not one that parity forbids, and can shrink the spread between polarisations.", "The onsets share the error of HSE06's gap. In our tests on 31 oxides and halides of Zn, Cd, Ga, In, Ge, Sn or Sb, HSE06's gap was nearly always narrower than the measured one, by 0.55 eV on average.", "Coordinates of k are in the reciprocal axes of the conventional cell.", "The remaining notes are on the crystal's structure and ground state.", "The gap in r²SCAN is typically 20 to 30% too narrow, by our tests."], "structure": {"cell": {"a": 5.88, "b": 12.924, "c": 5.544}, "sites": [["Ba", "4c", 0, 0.1278, 0.25], ["Sb", "4c", 0, 0.4311, 0.25], ["O", "8e", 0.2837, 0, 0], ["Cl", "4c", 0, 0.7518, 0.25]], "relaxed_in": "r²SCAN", "starting_structure": "a measured one from the Crystallography Open Database"}, "values": {"refractive_index_at_long_wavelengths": 1.95, "electronic_permittivity": 3.8, "refractive_index_at_589_nm": 2.0, "refractive_index_at_589_nm_by_polarisation": {"along a": 2.0, "along b": 1.93, "along c": 2.05}, "birefringence_at_long_wavelengths": 0.109, "birefringence_at_589_nm": 0.117, "abbe_number": 29, "onset_of_direct_absorption_at_1_per_μm_eV": 4.68, "onset_above_band_gap_eV": 0.7, "onset_of_direct_absorption_at_10_per_μm_eV": 5.09, "direct_absorption_at_589_nm_per_μm": 0, "efficiency_of_an_ideal_solar_cell_0.5_μm_thick_by_direct_absorption_percent": 0.0}, "ground_state": {"method": "r²SCAN", "program": "dft", "energy_above_hull_meV_per_atom": 0, "magnetic_order": "none"}, "notes_on_the_results": {"notes": ["Every transition is moved up by 0.64 eV, which makes the least direct gap 3.99 eV, as in HSE06. That is also its band gap, to within 0.02 eV.", "The transition across r²SCAN's least direct gap, at a point near k = (0.39, 0.03, 0), is forbidden or nearly so: its Kane energy 2|p|²/m is under 0.01 eV. The first transition at that point whose mean Kane energy is 1 eV or more lies 1.46 eV higher.", "Direct absorption that is under 1 per μm, but can still matter in a thick piece, begins at the least direct gap of 3.99 eV.", "Some polarisation reaches 1 per μm at 4.59 eV, and at 5.29 eV all of them do, a spread of 0.71 eV. By axis, it is first reached at 5.29 eV along a, 4.59 eV along b and 4.65 eV along c.", "Up to 11 eV, the mean ε₂, smoothed, has peaks of 4.5 at 6.0 eV, 4.6 at 7.0 eV and 5.2 at 9.9 eV."]}, "run_times": {"this_property": ["HSE06 single point with band energies (10 atoms, 36 k-points, bands at 3 k-points): 17 s on 16 vCPUs (AMD EPYC).", "r²SCAN single point with independent-particle optics, 2 runs (10 atoms, 96 k-points): 13 s (1 k-point for the optics, 30 empty bands) and 4.4 min (51 empty bands) on 4 vCPUs (AMD EPYC).", "Together these used 23 vCPU-minutes."]}}